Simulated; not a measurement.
{"material": "Sb(0001) on IrO₂(110) (rutile structure)", "family": "metal films on ceramics with which they would react", "design": {"metal": "Sb(0001)", "substrate": "IrO2(110)"}, "interface": "Sb(0001) on IrO₂(110) (rutile structure)", "metal_structure": "α-arsenic", "model": "A clean film on a clean face, at 0 K. It is strained to a common cell with at least six of its atoms to a layer, and never to a smaller one or a multiple of that, even where the two lattices match, so it usually meets the face at many different sites. The work of adhesion is the work to part them, or twice the metal's surface energy if that is less. The contact angle follows from it by the Young–Dupré equation.", "method": "r²SCAN+rVV10 with PAW at 450 eV, in the DFT code. The learned potential PET-MAD searched for the face's reconstruction and the film's placing, and DFT relaxed the lowest that it found, with the ceramic's lower half held and the film's outer layers rigid. There is no dipole correction. Each material's crystal and surface energy, and an insulator's band edges, were calculated once beforehand, and aren't among this design's timed runs.", "check_against_measurements": {"summary": "This method failed its check. On 45 pairs that would react, changes in the work of adhesion were 1.3 J/m² from those of liquid drops, mostly read at second hand, where 0.45 was allowed and predicting none gives 0.94. Under half of the large changes had the right sign. The drops' works were divided by 0.78, for temperature. A real drop lies on the products of its reaction, while this film lies on the unreacted crystal. The angle was not scored, and the height and any barrier are unchecked.", "properties": {}}, "known_limit": "There is no Hubbard U, and no spin unless the metal is a magnet, so the oxide's metal ions at the cut face may be poorly described.", "caution": "Some of these results are doubtful; see the notes after them.", "work_of_adhesion_J_per_m2": 0.6, "work_to_part_J_per_m2": 1.41, "work_to_part_before_sides_relax_J_per_m2": 2.41, "work_to_part_by_PET_MAD_J_per_m2": 0.83, "given_back_as_sides_relax_J_per_m2": {"film": 0.65, "ceramic": 0.34}, "contact_angle_degrees": 0, "metal_surface_energy_J_per_m2": 0.3, "ceramic_surface_energy_mean_of_both_faces_J_per_m2": 2.08, "first_layer_above_highest_ceramic_atom_angstrom": 1.32, "first_layer_to_nearest_ceramic_atom": {"Sb–O": {"least_angstrom": 2.07, "mean_angstrom": 2.61, "film_atoms": 6, "film_atoms_near_the_least": 3, "near_means_within_angstrom": 0.35}, "Sb–Ir": {"least_angstrom": 2.59, "mean_angstrom": 2.73, "film_atoms": 6, "film_atoms_near_the_least": 6, "near_means_within_angstrom": 0.35}}, "in_the_top_angstrom_of_a_cell_of_the_bare_face": "1 O", "area_angstrom2": 99.9, "film_principal_strains": [0.033, -0.006], "angle_as_laid_between_film_shortest_in_plane_bond_and_face_shortest_repeat_degrees": 14.1, "k_mesh": [3, 2, 1], "crystals": ["IrO₂ is indexed in P42/mnm, with a = 4.473 Å, c = 3.159 Å, as DFT relaxed it. It started from the Crystallography Open Database's entry 2101854, which PET-MAD relaxed first.", "Sb is indexed in R-3m, with a = 4.328 Å, c = 11.344 Å, as DFT relaxed it. It started from the Crystallography Open Database's entry 9009655, which PET-MAD relaxed first."], "structure_relaxed_by_PET_MAD": {"cell_angstrom": [[-6.326, -6.318, 0.0], [6.326, -9.477, 0.0], [0.0, 0.0, 30.43]], "elements": ["O", "O", "O", "O", "O", "O", "O", "O", "O", "O", "O", "O", "O", "O", "O", "Ir", "Ir", "Ir", "Ir", "Ir", "Ir", "Ir", "Ir", "Ir", "Ir", "O", "O", "O", "O", "O", "O", "O", "O", "O", "O", "O", "O", "O", "O", "O", "O", "O", "O", "O", "O", "Ir", "Ir", "Ir", "Ir", "Ir", "Ir", "Ir", "Ir", "Ir", "Ir", "O", "O", "O", "O", "O", "O", "O", "O", "O", "O", "O", "O", "O", "O", "O", "O", "O", "O", "O", "O", "Ir", "Ir", "Ir", "Ir", "Ir", "Ir", "Ir", "Ir", "Ir", "Ir", "O", "O", "O", "O", "O", "Sb", "Sb", "Sb", "Sb", "Sb", "Sb", "Sb", "Sb", "Sb", "Sb", "Sb", "Sb", "Sb", "Sb", "Sb", "Sb", "Sb", "Sb", "Sb", "Sb", "Sb", "Sb", "Sb", "Sb", "Sb", "Sb", "Sb", "Sb", "Sb", "Sb", "Sb", "Sb", "Sb", "Sb", "Sb", "Sb"], "positions_angstrom": [[3.166, -6.317, 5.5], [-3.16, -9.477, 5.5], [-3.16, -6.317, 5.5], [-3.16, -3.158, 5.5], [3.166, -9.477, 5.5], [1.216, -4.738, 6.649], [-5.11, -7.897, 6.649], [1.216, -14.216, 6.649], [1.216, -11.056, 6.649], [1.216, -7.897, 6.649], [-1.201, -11.056, 6.635], [-1.201, -7.897, 6.635], [-1.201, -4.738, 6.635], [-1.201, -1.579, 6.635], [5.125, -7.897, 6.635], [0.008, -12.636, 6.73], [0.008, -9.477, 6.73], [0.008, -6.318, 6.73], [0.008, -3.158, 6.73], [-6.318, -6.318, 6.73], [-3.156, -11.056, 6.664], [-3.156, -7.897, 6.664], [-3.156, -4.738, 6.664], [3.17, -11.056, 6.664], [3.17, -7.897, 6.664], [3.17, -6.318, 7.898], [-3.156, -9.477, 7.898], [-3.156, -6.318, 7.898], [-3.156, -3.159, 7.898], [3.17, -9.477, 7.898], [-0.038, -12.637, 8.64], [-0.038, -9.478, 8.64], [-0.038, -6.318, 8.64], [-0.038, -3.159, 8.64], [6.288, -9.478, 8.64], [-1.953, -11.057, 9.856], [-1.953, -7.898, 9.856], [-1.953, -4.739, 9.856], [4.373, -11.057, 9.856], [4.373, -7.898, 9.856], [1.953, -4.739, 9.856], [-4.373, -7.898, 9.856], [-4.373, -4.739, 9.856], [1.953, -11.057, 9.856], [1.953, -7.898, 9.856], [3.163, -6.318, 9.856], [-3.163, -9.477, 9.856], [-3.163, -6.318, 9.856], [-3.163, -3.159, 9.856], [3.163, -9.477, 9.856], [-0.0, -11.057, 9.856], [-0.0, -7.898, 9.856], [-0.0, -4.739, 9.856], [-0.0, -1.58, 9.856], [-0.0, -14.216, 9.856], [-0.0, -12.626, 11.094], [0.061, -9.483, 11.103], [-0.059, -6.313, 11.09], [-0.052, -3.17, 11.097], [-6.318, -6.319, 11.06], [3.148, -6.331, 11.831], [-3.108, -9.478, 11.826], [-3.122, -6.314, 11.805], [3.192, -12.637, 11.784], [3.176, -9.475, 11.808], [1.236, -4.703, 13.086], [-5.076, -7.866, 12.977], [1.233, -14.228, 12.988], [1.204, -11.083, 13.145], [1.203, -7.937, 13.1], [-1.213, -11.109, 13.127], [-1.18, -7.868, 13.153], [-1.17, -4.718, 13.226], [-1.197, -1.571, 13.101], [5.105, -7.921, 13.063], [0.007, -12.679, 13.095], [-0.037, -9.503, 13.126], [0.05, -6.309, 13.145], [0.047, -3.119, 13.117], [6.333, -9.475, 12.996], [3.175, -4.733, 13.068], [-3.116, -7.883, 13.055], [-3.138, -4.714, 13.016], [3.166, -11.089, 13.012], [3.148, -7.913, 13.056], [3.056, -6.323, 14.388], [-3.089, -9.484, 14.322], [-3.231, -6.245, 14.314], [3.163, -12.644, 14.25], [3.155, -9.547, 14.311], [0.02, -13.274, 15.681], [0.774, -18.212, 15.651], [1.257, -22.131, 15.504], [-3.309, -16.725, 16.146], [-2.212, -21.3, 16.019], [5.288, -18.958, 15.673], [-0.66, -15.923, 16.903], [0.286, -20.256, 17.542], [1.223, -24.365, 17.371], [-4.035, -19.52, 17.413], [3.344, -17.408, 17.234], [4.542, -21.242, 17.232], [0.443, -11.17, 19.639], [1.497, -15.382, 19.639], [2.551, -19.594, 19.639], [-2.72, -14.329, 19.639], [-1.666, -18.541, 19.639], [-0.612, -22.753, 19.639], [-0.26, -13.627, 21.149], [0.794, -17.839, 21.149], [1.848, -22.051, 21.149], [-3.423, -16.786, 21.149], [-2.369, -20.998, 21.149], [5.011, -18.892, 21.149], [-0.963, -16.084, 23.42], [0.091, -20.296, 23.42], [1.145, -24.508, 23.42], [-4.126, -19.243, 23.42], [3.254, -17.137, 23.42], [4.308, -21.349, 23.42], [0.443, -11.17, 24.93], [1.497, -15.382, 24.93], [2.551, -19.594, 24.93], [-2.72, -14.329, 24.93], [-1.666, -18.541, 24.93], [-0.612, -22.753, 24.93]]}, "structure_relaxed_by_DFT": {"cell_angstrom": [[-6.326, -6.318, 0.0], [6.326, -9.477, 0.0], [0.0, 0.0, 30.43]], "elements": ["O", "O", "O", "O", "O", "O", "O", "O", "O", "O", "O", "O", "O", "O", "O", "Ir", "Ir", "Ir", "Ir", "Ir", "Ir", "Ir", "Ir", "Ir", "Ir", "O", "O", "O", "O", "O", "O", "O", "O", "O", "O", "O", "O", "O", "O", "O", "O", "O", "O", "O", "O", "Ir", "Ir", "Ir", "Ir", "Ir", "Ir", "Ir", "Ir", "Ir", "Ir", "O", "O", "O", "O", "O", "O", "O", "O", "O", "O", "O", "O", "O", "O", "O", "O", "O", "O", "O", "O", "Ir", "Ir", "Ir", "Ir", "Ir", "Ir", "Ir", "Ir", "Ir", "Ir", "O", "O", "O", "O", "O", "Sb", "Sb", "Sb", "Sb", "Sb", "Sb", "Sb", "Sb", "Sb", "Sb", "Sb", "Sb", "Sb", "Sb", "Sb", "Sb", "Sb", "Sb", "Sb", "Sb", "Sb", "Sb", "Sb", "Sb", "Sb", "Sb", "Sb", "Sb", "Sb", "Sb", "Sb", "Sb", "Sb", "Sb", "Sb", "Sb"], "positions_angstrom": [[3.166, -6.317, 5.5], [-3.16, -9.477, 5.5], [-3.16, -6.317, 5.5], [-3.16, -3.158, 5.5], [3.166, -9.477, 5.5], [1.216, -4.738, 6.649], [-5.11, -7.897, 6.649], [1.216, -14.216, 6.649], [1.216, -11.056, 6.649], [1.216, -7.897, 6.649], [-1.201, -11.056, 6.635], [-1.201, -7.897, 6.635], [-1.201, -4.738, 6.635], [-1.201, -1.579, 6.635], [5.125, -7.897, 6.635], [0.008, -12.636, 6.73], [0.008, -9.477, 6.73], [0.008, -6.318, 6.73], [0.008, -3.158, 6.73], [-6.318, -6.318, 6.73], [-3.156, -11.056, 6.664], [-3.156, -7.897, 6.664], [-3.156, -4.738, 6.664], [3.17, -11.056, 6.664], [3.17, -7.897, 6.664], [3.17, -6.318, 7.898], [-3.156, -9.477, 7.898], [-3.156, -6.318, 7.898], [-3.156, -3.159, 7.898], [3.17, -9.477, 7.898], [-0.038, -12.637, 8.64], [-0.038, -9.478, 8.64], [-0.038, -6.318, 8.64], [-0.038, -3.159, 8.64], [6.288, -9.478, 8.64], [-1.953, -11.057, 9.856], [-1.953, -7.898, 9.856], [-1.953, -4.739, 9.856], [4.373, -11.057, 9.856], [4.373, -7.898, 9.856], [1.953, -4.739, 9.856], [-4.373, -7.898, 9.856], [-4.373, -4.739, 9.856], [1.953, -11.057, 9.856], [1.953, -7.898, 9.856], [3.163, -6.318, 9.856], [-3.163, -9.477, 9.856], [-3.163, -6.318, 9.856], [-3.163, -3.159, 9.856], [3.163, -9.477, 9.856], [0.0, -11.057, 9.856], [0.0, -7.898, 9.856], [0.0, -4.739, 9.856], [0.0, -1.58, 9.856], [0.0, -14.216, 9.856], [-0.009, -12.632, 11.058], [0.035, -9.475, 11.096], [-0.001, -6.32, 11.114], [-0.059, -3.162, 11.07], [-6.346, -6.318, 11.058], [3.196, -6.333, 11.802], [-3.137, -9.473, 11.803], [-3.111, -6.307, 11.793], [3.186, -12.62, 11.797], [3.193, -9.488, 11.808], [1.248, -4.734, 13.022], [-5.076, -7.856, 12.948], [1.239, -14.212, 12.978], [1.23, -11.056, 13.06], [1.236, -7.925, 13.087], [-1.212, -11.073, 13.07], [-1.202, -7.896, 13.122], [-1.193, -4.699, 13.114], [-1.193, -1.575, 13.145], [5.129, -7.896, 13.075], [0.024, -12.638, 13.088], [-0.012, -9.491, 13.13], [0.026, -6.318, 13.181], [0.054, -3.129, 13.103], [6.347, -9.463, 13.116], [3.179, -4.742, 13.0], [-3.132, -7.878, 13.005], [-3.151, -4.729, 12.985], [3.177, -11.06, 13.017], [3.193, -7.905, 13.012], [3.216, -6.32, 14.274], [-3.208, -9.496, 14.294], [-3.176, -6.285, 14.258], [3.18, -12.647, 14.28], [3.088, -9.5, 14.3], [0.292, -12.884, 15.651], [1.362, -18.546, 15.433], [1.587, -22.268, 15.548], [-2.511, -16.23, 16.121], [-1.547, -21.529, 15.571], [5.7, -19.068, 15.798], [0.31, -15.734, 15.704], [0.601, -20.371, 17.472], [1.564, -24.546, 17.489], [-3.227, -19.1, 16.357], [3.839, -17.342, 17.186], [4.594, -21.332, 17.261], [0.902, -11.167, 19.516], [1.956, -15.379, 19.516], [3.01, -19.591, 19.516], [-2.261, -14.326, 19.516], [-1.207, -18.538, 19.516], [-0.153, -22.75, 19.516], [0.199, -13.624, 21.026], [1.253, -17.836, 21.026], [2.307, -22.048, 21.026], [-2.964, -16.783, 21.026], [-1.91, -20.995, 21.026], [5.47, -18.889, 21.026], [-0.504, -16.081, 23.297], [0.55, -20.293, 23.297], [1.604, -24.505, 23.297], [-3.667, -19.24, 23.297], [3.713, -17.134, 23.297], [4.768, -21.346, 23.297], [0.902, -11.167, 24.808], [1.956, -15.379, 24.808], [3.01, -19.591, 24.808], [-2.261, -14.326, 24.808], [-1.207, -18.538, 24.808], [-0.153, -22.75, 24.808]]}, "work_of_adhesion_is_capped": "The calculated work to part is larger than the metal's own work of cohesion, so the work of adhesion is the latter. The work to part is the interface's, and a margin of under about 0.1 J/m² doesn't settle which would break first.", "notes_on_the_results": {"warnings": ["The first layer's atoms have moved sideways against one another by 0.7 Å in rms, so that layer has turned or rearranged under the rest of the film, and the results are for that structure. In PET-MAD this placing takes 0.83 J/m² to part, against a median of 1.03 for all 16.", "By PET-MAD's energies of known phases, these two would react, by 0.48 eV an atom. This is their contact before any new phase has grown."]}, "run_times": ["search of a film's placings with PET-MAD (126 atoms): 144 s on 16 vCPUs (AMD EPYC).", "r²SCAN+rVV10 relaxation of a slab, 6 runs (36 to 126 atoms): 43 to 1,369 s each on 16 vCPUs (AMD EPYC, Intel Xeon)."]}